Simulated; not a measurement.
{"formula": "K2IBr", "space_group": "Pmmn", "property": "relaxed structure and formation energy", "method": {"name": "r²SCAN+rVV10", "program": "dft"}, "notes": ["A learned potential took the relaxation's first steps, and DFT finished it. No distortion of lower symmetry was looked for, except any that an order of spins or orbitals brings, so the crystal may be unstable against one.", "The values with spin–orbit coupling rest on a further run, with no atom moved. All the others leave it out.", "The hull is built from a list of measured and predicted phases of these elements, in the same method. Most of those were relaxed by a learned potential and then loosely by DFT, which in a few left the potential's cell as it was.", "A label such as K1 counts that element's sites, in the structure's order.", "The formation energy is relative to bcc K, solid I₂ and solid Br₂.", "The gap of a halide in r²SCAN+rVV10 is typically 25 to 35% too narrow, by our tests.", "With spin–orbit coupling a gap in r²SCAN+rVV10 is usually too narrow, so it needn't be nearer the real one than the gap without."], "values": {"formation_energy_eV_per_atom": -1.828, "energy_above_hull_meV_per_atom": 8, "cohesive_energy_eV_per_atom": 3.02, "band_gap_eV": 4.47, "gap_is_direct": true, "least_direct_gap_eV": 4.47, "density_g_per_cm3": 3.04, "volume_Å3_per_atom": 38.97, "magnetic_order": "none", "formation_energy_with_spin_orbit_eV_per_atom": -1.82, "band_gap_with_spin_orbit_eV": 4.22, "least_direct_gap_with_spin_orbit_eV": 4.22, "dimensions_of_bonding": 3, "is_polar": false, "nearest_neighbours_Å": {"K–Br": 3.27, "K–I": 3.41}, "neighbours": {"K1": "4 Br (2 at 3.27 and 2 at 3.40 Å) and 2 I at 3.47 Å [KBr₄I₂ octahedron, angles 87 to 94°]", "K2": "2 Br at 3.30 Å and 4 I (2 at 3.41 and 2 at 3.51 Å) [KBr₂I₄ octahedron, angles 86 to 92°]", "I": "6 K (2 at 3.41, 2 at 3.47 and 2 at 3.51 Å)", "Br": "6 K (2 at 3.27, 2 at 3.30 and 2 at 3.40 Å)"}, "lowest_mixture_of_other_formulas": [{"formula": "KBr", "space_group": "Fm-3m", "share_of_atoms": 0.5, "formation_energy_eV_per_atom": -1.979, "structure_is_from": "the Materials Project"}, {"formula": "KI", "space_group": "Fm-3m", "share_of_atoms": 0.5, "formation_energy_eV_per_atom": -1.693, "structure_is_from": "the Materials Project"}], "energy_above_that_mixture_meV_per_atom": 8}, "structure": {"origin_choice": 2, "cell": {"a": 4.77, "b": 6.806, "c": 9.604}, "sites": [["K", "2a", 0.25, 0.25, 0.1115], ["K", "2a", 0.25, 0.25, 0.6414], ["I", "2b", 0.25, 0.75, 0.6261], ["Br", "2b", 0.25, 0.75, 0.1208]], "relaxed_in": "r²SCAN+rVV10", "before_relaxation": {"source": "a calculated one from the Alexandria database", "space_group": "Pmmn", "origin_choice": 2, "cell": {"a": 4.834, "b": 6.97, "c": 9.906}, "sites": [["K", "2a", 0.25, 0.25, 0.1113], ["K", "2a", 0.25, 0.25, 0.6416], ["I", "2b", 0.25, 0.75, 0.6269], ["Br", "2b", 0.25, 0.75, 0.1204]]}}, "notes_on_the_results": {"notes": ["Another structure of this formula, one from Alexandria in space group R-3m, lies 2 meV per atom below the crystal, which counts as a tie, and has nearly the same volume.", "No moments survive from a start with parallel spins.", "The band gap is direct, at Γ."], "on_the_method": {"known_error": "On compounds with a large volume per atom in our tests, it missed measured formation enthalpies by 0.06 eV per atom and volumes by 1.7% on average. Its competing phases and elements may have used any of our builds. Put on one zero, their energies agreed within 0.13 meV per atom in nine of ten, but about one magnetic run in fifty ended in another state."}}, "run_times": {"relaxation_and_ground_state": ["The learned potential PET-MAD, first guess at the structure, which DFT may not use (8 atoms): 16 s on 4 vCPUs (Intel Xeon).", "r²SCAN+rVV10 single point, 2 runs (8 atoms): 6 s (16 k-points) and 17 s (36 k-points, spin-polarised) on 4 vCPUs (Intel Xeon).", "r²SCAN+rVV10 relaxation (8 atoms, 36 k-points, 5 steps): 16 s on 4 vCPUs (Intel Xeon).", "r²SCAN+rVV10 relaxation (8 atoms, 120 k-points, 2 steps): 6 s on 16 vCPUs (Intel Xeon).", "r²SCAN+rVV10 single point with band energies (8 atoms, 36 k-points, bands at 72 k-points): 11 s on 16 vCPUs (Intel Xeon).", "r²SCAN+rVV10 single point with band energies (8 atoms, 36 k-points, bands at 4 k-points): 7 s on 4 vCPUs (Intel Xeon).", "r²SCAN+rVV10+SOC single point with band energies, 2 runs (8 atoms, 16 k-points): 11 s (bands at 12 k-points) and 12 s (with a search for the band edges over many further k-points) on 16 vCPUs (Intel Xeon).", "Together these used 15 vCPU-minutes."]}}